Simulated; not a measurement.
{"formula": "Sc(NH3)Br3", "space_group": "P-1", "property": "Seebeck coefficient against doping and temperature", "of": {"carriers": "holes"}, "method": {"name": "Boltzmann equation at a constant relaxation time, on r²SCAN's bands with spin–orbit coupling and without rVV10", "program": "The DFT code and BoltzTraP2 26.3.1", "known_error": "In our only tests with gaps over 1 eV in r²SCAN, on three oxides and TiCoSb, whose gaps reach 2.2 eV, it fell short of all 14 measured coefficients, typically by a third. Our checks add no k-points between the lines that a note describes, so a value can occasionally be off by several times what they show, above all where many bands cross near an edge, as in a supercell."}, "notes": ["Each mass is that of one parabolic band with as many holes and the same conductivity or Seebeck coefficient.", "The values without an axis are for grains of all orientations side by side. In so low a symmetry the axes are the conductivity's principal ones, which are found anew at each doping and temperature.", "While one sign of carrier conducts, the coefficient depends on how the relaxation time changes with energy, and not on its length. The second set of values has scattering in proportion to the density of states, which in doped crystals missed measurements by more, nearly always falling short, and sometimes had the wrong sign.", "The highest power factor is sought among the dopings of 10¹⁷ to 10²¹ per cm³ that give the coefficient the carriers' own sign, and leave the Fermi level within 0.5 eV of the gap.", "Doping only moves the Fermi level in the static crystal's bands, which is crude at 10²¹ per cm³. Phonon drag and polarons are left out, and whether the crystal can be so doped or so heated isn't calculated.", "The remaining notes are on the crystal's structure and ground state.", "The gap in r²SCAN+rVV10 is typically 20 to 30% too narrow, by our tests."], "structure": {"cell": {"a": 7.326, "b": 9.465, "c": 9.513, "alpha": 73.16, "beta": 77.44, "gamma": 79.06}, "sites": [["Sc", "2i", 0.0772, 0.1958, 0.4417], ["Sc", "2i", 0.4002, 0.3083, 0.0535], ["N", "2i", 0.2627, 0.2912, 0.5396], ["N", "2i", 0.3142, 0.794, 0.0412], ["H", "2i", 0.2057, 0.7702, 0.0044], ["H", "2i", 0.2331, 0.2671, 0.6535], ["H", "2i", 0.2498, 0.405, 0.5028], ["H", "2i", 0.2863, 0.7586, 0.1551], ["H", "2i", 0.3012, 0.9078, 0.0158], ["H", "2i", 0.4026, 0.254, 0.5135], ["Br", "2i", 0.0853, 0.4276, 0.2049], ["Br", "2i", 0.0973, 0.9586, 0.6728], ["Br", "2i", 0.2295, 0.6797, 0.4334], ["Br", "2i", 0.2245, 0.1845, 0.928], ["Br", "2i", 0.4051, 0.0799, 0.2937], ["Br", "2i", 0.4108, 0.5487, 0.8262]], "relaxed_in": "r²SCAN+rVV10", "starting_structure": "a measured one from the Crystallography Open Database"}, "values": {"net_doping_per_cm3": [1e+18, 1e+19, 1e+20, 1e+21], "seebeck_coefficient_microvolt_per_K": {"300 K": [582, 385, 198, 50], "600 K": [672, 473, 278, 104], "900 K": [725, 527, 330, 145]}, "seebeck_coefficient_with_scattering_by_density_of_states_microvolt_per_K": {"300 K": [510, 314, 137, 3], "600 K": [609, 412, 218, 41], "900 K": [665, 467, 270, 81]}, "seebeck_coefficient_by_axis_microvolt_per_K": {"best conducting": {"300 K": [589, 392, 204, 53], "600 K": [677, 479, 283, 106], "900 K": [728, 530, 333, 146]}, "second": {"300 K": [566, 369, 178, 8], "600 K": [639, 441, 244, 64], "900 K": [692, 494, 296, 112]}, "third": {"300 K": [549, 352, 170, 89], "600 K": [681, 484, 294, 148], "900 K": [754, 556, 361, 182]}}, "conductivity_over_relaxation_time_1e18_per_ohm_m_s": {"300 K": [0.018, 0.18, 1.7, 10], "600 K": [0.012, 0.12, 1.2, 8.2], "900 K": [0.0083, 0.083, 0.8, 6.2]}, "conductivity_over_relaxation_time_by_axis_1e18_per_ohm_m_s": {"best conducting": {"300 K": [0.042, 0.41, 3.9, 26], "600 K": [0.029, 0.29, 2.8, 21], "900 K": [0.02, 0.2, 2.0, 16]}, "second": {"300 K": [0.0099, 0.097, 0.88, 3.3], "600 K": [0.0054, 0.054, 0.5, 2.7], "900 K": [0.0031, 0.031, 0.3, 2.0]}, "third": {"300 K": [0.0032, 0.032, 0.26, 1.4], "600 K": [0.0019, 0.019, 0.18, 1.4], "900 K": [0.0014, 0.014, 0.14, 1.2]}}, "fermi_level_below_the_valence_band_top_eV": {"300 K": [-0.11, -0.05, 0.02, 0.14], "600 K": [-0.29, -0.17, -0.05, 0.11], "900 K": [-0.5, -0.32, -0.14, 0.06]}, "conductivity_mass_in_electron_masses": {"300 K": [1.5, 1.6, 1.7, 2.7], "600 K": [2.3, 2.3, 2.4, 3.4], "900 K": [3.4, 3.4, 3.5, 4.5]}, "seebeck_mass_in_electron_masses": {"300 K": [2.0, 2.0, 2.0, 1.7], "600 K": [2.0, 2.0, 2.0, 1.9], "900 K": [2.0, 2.0, 2.0, 1.9]}, "highest_power_factor_over_relaxation_time_1e10_W_per_m_K2_s": {"300 K": 6.8, "600 K": 12, "900 K": 14}, "doping_at_that_power_factor_per_cm3": {"300 K": 2e+20, "600 K": 3e+20, "900 K": 6e+20}, "seebeck_coefficient_at_that_power_factor_microvolt_per_K": {"300 K": 163, "600 K": 179, "900 K": 185}, "gap_of_these_bands_eV": 3.27}, "ground_state": {"method": "r²SCAN+rVV10", "program": "dft", "energy_above_hull_meV_per_atom": 0, "magnetic_order": "none"}, "notes_on_the_results": {"notes": ["The bands have a gap of 3.27 eV, against a gap of 3.36 eV without spin–orbit coupling.", "Within 0.3 eV of their top, the valence bands have maxima at Γ (one valley), at the zone-boundary point k = (0, 0.5, 0) (one valley, 0.12 eV lower) and at Γ (one valley, 0.22 eV lower). Here k is in the reciprocal axes of the conventional cell. Valleys with a barrier of under 15 meV between them count as one. Where two bands cross, the interpolation can make the crossing look like a valley.", "The sums count the calculated bands' states within 1.2 eV of the band edges, with BoltzTraP2's limit on the Fermi function's argument (fd._FD_XMAX) set to 60. For the second set, our script finds the mean squared velocity at each energy in bins of 0.005 meV, on up to eight randomly shifted k-meshes.", "BoltzTraP2 interpolated the bands from 788 k-points that symmetry leaves distinct, and misses further points near the edges by about 1 meV. The crystal's lattice planes lie up to 9.0 Å apart, so each k-point near a band edge was put on a line of 16 across the zone, at right angles to those planes. As a check, the sums were repeated with lines of half as many, and with a Fourier series that is smoother from one line to the next, each time with other random shifts. That changes the given tables of Seebeck coefficients and conductivities by 1% or less, with a coefficient's size taken as at least 86 μV/K and at most 500."]}, "run_times": {"this_property": ["r²SCAN single point, 2 runs (32 atoms): 6 s (18 k-points) and 16 s (64 k-points) on 16 vCPUs (AMD EPYC).", "r²SCAN single point with band energies, 3 runs (32 atoms, 18 k-points): from 9 s (bands at 22 k-points) to 18 s (bands at 77 k-points) on 16 vCPUs (AMD EPYC), summing to 39 s.", "r²SCAN+SOC single point with band energies, 3 runs (32 atoms, 18 k-points): from 22 s (bands at 20 k-points) to 45 s (bands at 103 k-points) on 16 vCPUs, summing to 1.7 min.", "r²SCAN+SOC single point with band energies, 3 runs (32 atoms, 18 k-points): from 3.1 min (bands at 223 k-points) to 19 min (bands at 222 k-points) on 16 vCPUs (Intel Xeon), summing to 26 min.", "BoltzTraP2, band interpolation and Boltzmann transport, 3 runs (32 atoms, 27 bands): from 21 s (396 irreducible k-points) to 25 s (788 irreducible k-points) on 4 vCPUs (AMD EPYC), summing to 71 s.", "BoltzTraP2, band interpolation and search for valleys (32 atoms, 27 bands, 127 irreducible k-points): 3 s on 4 vCPUs (AMD EPYC).", "Together these used 7.8 vCPU-hours."]}}